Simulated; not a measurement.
{"formula": "Mn3Cr2Sb(PO4)6", "space_group": "P1", "property": "band gap", "method": {"name": "HSE06, without phonons or spin–orbit coupling, but for the values that name the coupling", "program": "dft", "known_error": "In our tests on 44 magnetic insulators of 3d metals, HSE06 missed the measured gap, mostly an edge of absorption, by 0.7 eV on average, and was usually too wide."}, "notes": ["Whether the gap is direct is judged in the zone of the magnetic cell, which is twice as large as the crystal's primitive cell and folds its bands.", "HSE06 can hold up moments and open a false gap in a compound that is really a metal, as many with one d electron or a mixed valence are.", "That is with the moments along c, and is only an estimate, since a magnet's band edges may be other states in the two methods.", "The remaining notes are on the crystal's structure and ground state.", "r²SCAN+U can choose the wrong magnetic order, or give one to a crystal that really has none.", "With a U, an order of the d orbitals can distort a crystal far more than it really does."], "caution": "The crystal's structure or ground state is in some doubt; see the notes after the results.", "structure": {"cell": {"a": 8.329, "b": 8.379, "c": 8.421, "alpha": 62.27, "beta": 62.38, "gamma": 62.12}, "sites": [["Mn", "1a", 0, 0, 0], ["Mn", "1a", 0.1939, 0.2046, 0.2077], ["Mn", "1a", 0.685, 0.7129, 0.7108], ["Cr", "1a", 0.335, 0.3492, 0.3511], ["Cr", "1a", 0.8418, 0.8535, 0.8534], ["Sb", "1a", 0.4919, 0.4971, 0.4978], ["P", "1a", 0.086, 0.806, 0.4099], ["P", "1a", 0.2884, 0.6006, 0.9142], ["P", "1a", 0.3953, 0.1016, 0.7969], ["P", "1a", 0.5945, 0.9095, 0.2972], ["P", "1a", 0.7967, 0.4096, 0.1007], ["P", "1a", 0.8944, 0.2982, 0.6123], ["O", "1a", 0.0232, 0.821, 0.2631], ["O", "1a", 0.088, 0.7416, 0.9144], ["O", "1a", 0.0938, 0.2925, 0.4587], ["O", "1a", 0.1634, 0.9616, 0.3562], ["O", "1a", 0.2537, 0.5983, 0.4272], ["O", "1a", 0.2578, 0.0307, 0.8029], ["O", "1a", 0.2691, 0.437, 0.1108], ["O", "1a", 0.3282, 0.188, 0.9457], ["O", "1a", 0.3614, 0.5253, 0.7458], ["O", "1a", 0.4153, 0.2664, 0.5889], ["O", "1a", 0.4286, 0.1069, 0.2841], ["O", "1a", 0.4326, 0.6686, 0.8986], ["O", "1a", 0.5154, 0.747, 0.3541], ["O", "1a", 0.5867, 0.4269, 0.2627], ["O", "1a", 0.6011, 0.9626, 0.7842], ["O", "1a", 0.6611, 0.8778, 0.4485], ["O", "1a", 0.7357, 0.9156, 0.0984], ["O", "1a", 0.7412, 0.3436, 0.5242], ["O", "1a", 0.7759, 0.6129, 0.9598], ["O", "1a", 0.8215, 0.2578, 0.0386], ["O", "1a", 0.8347, 0.4509, 0.6901], ["O", "1a", 0.9049, 0.0957, 0.7503], ["O", "1a", 0.9469, 0.3622, 0.1828], ["O", "1a", 0.9473, 0.7854, 0.6128]], "relaxed_in": "r²SCAN+U (U = 1.7 eV on Mn and 1 eV on Cr)", "starting_structure": "a calculated one from the Materials Project"}, "values": {"band_gap_eV": 1.13, "gap_type": "direct", "least_direct_gap_eV": 1.13, "band_gap_with_spin_orbit_eV": 1.13, "sizes_of_the_largest_moments_within_atomic_spheres_μB": {"Mn": 4.16, "Cr": 2.52}}, "ground_state": {"method": "r²SCAN+U", "program": "dft", "energy_above_hull_meV_per_atom": 113, "band_gap_eV": 0.33, "band_gap_with_spin_orbit_eV": 0.33, "magnetic_order": "antiferromagnetic", "kind_of_order_is_decided_in_this_method": false}, "notes_on_the_results": {"notes": ["Spin–orbit coupling doesn't change the gap in r²SCAN+U on this structure, and so is taken not to change HSE06's.", "The coupling changes the ground state's gap by at most a third, and on average narrows its direct gaps by under a third of the least one, so the bands are taken not to be inverted by it.", "The remaining notes are on the crystal's structure and ground state.", "The crystal's relaxation began in space group R3 with 36 atoms in the primitive cell, and didn't keep that symmetry.", "The magnetic order is undecided, since the lowest states are too close to rank with confidence.", "The gap depends on the order: in r²SCAN+U and on the same k-points, another state, with a net moment of 20.0 μB per formula unit, has no gap.", "The ground state's band edges weren't searched for again with spin–orbit coupling, so its gap with that may be too wide."]}, "run_times": {"this_property": ["HSE06 single point with band energies (72 atoms, 6 k-points, bands at 7 k-points, spin-polarised): 4.4 min on 32 vCPUs (Intel Xeon)."]}}